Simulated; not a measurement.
{"formula": "Co3Ge2", "space_group": "P-6m2", "property": "altermagnetism and spin splitting", "method": {"name": "r²SCAN", "program": "dft", "known_error": "Its classing of a given order agreed with a second analysis for all 137 antiferromagnets in our tests, so it is as sure as the calculated order and structure."}, "notes": ["The remaining notes are on the crystal's structure and ground state.", "r²SCAN puts the magnetic metals Cr, Fe and Co too low in energy beside many of their compounds, so one that has been made can seem unstable, most of all where that element is among its competing phases.", "A non-collinear magnetic order, of which none was calculated, may be lower.", "r²SCAN can give a metal moments that are too large, or that the real one lacks, and can choose the wrong order."], "caution": "The crystal's structure or ground state is in some doubt; see the notes after the results.", "values": {"is_altermagnet": false, "largest_spin_moment_within_a_sphere_μB": 1.58}, "structure": {"cell": {"a": 3.919, "c": 4.819}, "sites": [["Co", "1a", 0, 0, 0], ["Co", "2h", "1/3", "2/3", 0.2594], ["Ge", "1b", 0, 0, 0.5], ["Ge", "1e", "2/3", "1/3", 0]], "relaxed_in": "r²SCAN", "starting_structure": "a calculated one from the Alexandria database"}, "ground_state": {"method": "r²SCAN", "program": "dft", "energy_above_hull_meV_per_atom": 104, "magnetic_order": "antiferromagnetic"}, "notes_on_the_results": {"notes": ["In the calculated order, spins are parallel out to 2.50 Å, and opposed in 2/3 of the Co2–Co2 pairs at 3.92 Å and in 2/3 at 4.55 Å. An element's sites are numbered as they come in the structure. The real crystal's pattern can be another.", "It isn't an altermagnet, since a translation takes one spin's atoms to the other's, which makes the two spins' bands the same at every k-point. None of the orders that were searched is one.", "The remaining notes are on the crystal's structure and ground state.", "Another structure of this formula, one from OQMD in space group R-3m, lies 45 meV per atom below the crystal.", "In its magnetic order, a distortion strains the crystal by up to 0.4%, which is averaged out in the structure that is given."]}}